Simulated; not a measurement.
{"formula": "V6PdGa", "space_group": "Pm-3", "property": "orbital make-up of the electronic states", "method": {"name": "r²SCAN, with Löwdin's projections of the states", "program": "our DFT code", "known_error": "In our tests on 61 crystals, our DFT code and VASP agreed within 0.05 eV on a centre and 1 point on a share nine times in ten, but another choice of orbitals often changes a share by 10 to 60% of itself, and typically moves a centre by 0.1 eV, or by 0.3 for an early metal's d and 0.7 for a metal's p."}, "notes": ["Our DFT code projects the states on free atoms' orbitals, made orthogonal by Löwdin's method, and our own script averages over energy, so counts and shares are approximate.", "A shell's centre is the mean energy of the middle 80% of its filled states, over all its element's atoms, and its marks are the means around their 10% and 90% points. Its count includes its share of the bonds, so a formally empty shell has one too.", "Energies are from the Fermi level, and states are counted down to −12 eV, or −17 for V 3d, Ga 4s and Ga 4p. A shell may have gaps between its marks, so its centre is a mean and needn't be a level. Weight in a distant band can pull a mark far out, and the centre too.", "Densities of states are of both spins, and are converged to about 5%, except beside narrow peaks and in dips. Those at the Fermi level are averaged over about 0.1 eV, so beside a steep edge they take in its tail.", "The rest of the states lies in shells that aren't named, such as most elements' outer s, or in no orbital, as between the atoms. Most metals' empty p shells aren't projected on, so their neighbours' counts and shares take in part of that weight.", "The remaining notes are on the crystal's structure and ground state.", "r²SCAN can give a metal moments that are too large, or that the real one lacks, and can choose the wrong order."], "caution": "The crystal's structure or ground state is in some doubt; see the notes after the results.", "values": {"filled_shells": {"V 3d": {"electrons_per_atom": 3.9, "centre_eV": -1.58, "lower_mark_eV": -3.9, "upper_mark_eV": -0.4}, "Pd 4d": {"electrons_per_atom": 9.1, "centre_eV": -4.51, "lower_mark_eV": -5.0, "upper_mark_eV": -2.8}, "Ga 4s": {"electrons_per_atom": 1.2, "centre_eV": -7.43, "lower_mark_eV": -8.4, "upper_mark_eV": -4.1}, "Ga 4p": {"electrons_per_atom": 2.8, "centre_eV": -3.09, "lower_mark_eV": -5.2, "upper_mark_eV": -1.2}}, "states_at_the_fermi_level_per_eV_per_atom": 1.02, "mean_states_per_eV_per_atom_in_ranges_from_the_fermi_level": {"−1.5 to 0 eV": 1.19, "−0.3 to 0 eV": 1.08, "0 to 0.3 eV": 1.16, "0 to 1.5 eV": 0.91}, "shares_at_the_fermi_level_percent": {"V 3d": 84, "Pd 4d": 4, "Ga 4p": 3, "the rest": 9}, "states_at_the_fermi_level_per_eV_per_atom_of_its_element": {"V 3d": 1.15, "Pd 4d": 0.33, "Ga 4s": 0.025, "Ga 4p": 0.24}}, "structure": {"cell": {"a": 4.794}, "sites": [["V", "6f", 0.2494, 0, 0.5], ["Pd", "1a", 0, 0, 0], ["Ga", "1b", 0.5, 0.5, 0.5]], "relaxed_in": "r²SCAN", "starting_structure": "a calculated one, made by putting other elements into a structure from the Materials Project or the Crystallography Open Database and relaxing it with the learned potential PET-OMat"}, "ground_state": {"method": "r²SCAN", "program": "our DFT code", "energy_above_hull_meV_per_atom": 21, "magnetic_order": "antiferromagnetic"}, "notes_on_the_results": {"notes": ["Within 1.5 eV of the Fermi level the density of states, per eV and atom and averaged over about 0.1 eV, is highest (1.78) at the lower end of that range. Within 1.5 eV of the Fermi level it is lowest (0.44) at +0.90 eV.", "The remaining notes are on the crystal's structure and ground state.", "In its magnetic order, a distortion strains the crystal by up to 0.6% and shifts atoms by up to 0.01 Å, which is averaged out in the structure that is given."]}, "run_times": {"this_property": ["Our DFT code, r²SCAN single point with density of states (8 atoms, 8×8×8 k-mesh, 14×14×14 k-mesh for the density of states, spin-polarised): 95 s on 16 vCPUs (AMD EPYC)."]}}